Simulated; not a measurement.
{"formula": "Hf2Cu", "space_group": "I4/mmm", "property": "surface energy and work function", "of": {"face": "(1 0 1)", "termination": "half a plane of Cu, with Hf at 1.05 Å beneath it as cut"}, "method": {"name": "r²SCAN on a slab", "program": "dft", "known_error": "In our r²SCAN tests, work functions were 0.2 eV too low on average and up to 0.7 (37 faces of 16 crystals), and five elements' mean surface energies within 21% of measurement; compounds' are untested."}, "notes": ["The surface stress is rough: in our test on one face of a metal, it went from 0.8 to 1.9 N/m with the mesh and the thickness.", "The cut leaves half of one plane on each side, and a face that ends in a whole plane can have very different values.", "The slab is bare and stoichiometric. A learned potential (PET-OMat) chose its cut and starting positions, from which r²SCAN relaxed it. A reconstruction may have been missed, and no other thickness was tried.", "The values leave out spin–orbit coupling."], "structure": {"cell": {"a": 3.159, "c": 11.143}, "sites": [["Hf", "4e", 0, 0, 0.344], ["Cu", "2a", 0, 0, 0]], "relaxed_in": "r²SCAN", "starting_structure": "a measured one from the Crystallography Open Database", "slab": {"atoms": 30, "thickness_A": 15.2, "surface_cell": {"a": 3.16, "b": 11.58, "gamma": 90.0}}}, "values": {"surface_energy_J_per_m2": 2.2, "work_function_eV": 3.83, "tensile_surface_stress_averaged_over_directions_N_per_m": 1.7, "outer_atoms_move_out_from_slab_middle_A": {"Cu": -0.16}}, "ground_state": {"method": "r²SCAN", "program": "dft", "energy_above_hull_meV_per_atom": 0, "magnetic_order": "none"}, "notes_on_the_results": {"notes": ["The cut breaks 21.9 Hf–Cu (2.83 Å), 21.9 Hf–Hf (3.06 to 3.16 Å) and 5.5 Cu–Cu (3.16 Å) bonds per nm², for the two new faces together.", "Another cut of this face gives 2.22 J/m², as the mean of its two sides."]}, "run_times": {"this_property": ["The learned potential PET-OMat, first guess at the structure, which DFT may not use (3 atoms): 8 s on 4 vCPUs (AMD EPYC).", "The learned potential PET-OMat, screening and relaxations of candidate slabs, 3 runs (at most 112 atoms): from 28 s (1 face) to 2.1 min (13 faces) on 16 vCPUs (AMD EPYC), summing to 3.1 min.", "r²SCAN relaxation in a fixed cell, 5 runs (cell with vacuum): from 18 s (9 atoms, 144 k-points, 4 steps) to 1.9 min (30 atoms, 48 k-points, 6 steps) on 16 vCPUs (AMD EPYC), summing to 4.5 min.", "r²SCAN single point, 5 runs: from 35 s to 63 s (both of those: 3 atoms, 3,888 k-points) on 4 vCPUs (AMD EPYC), summing to 4.4 min.", "r²SCAN single point, 5 runs: from 35 s (18 atoms, 162 k-points, cell with vacuum) to 97 s (15 atoms, 162 k-points, cell with vacuum) on 16 vCPUs (AMD EPYC), summing to 4.6 min.", "Together these used 3.6 vCPU-hours.", "These runs were for 5 cuts of its faces together."]}}